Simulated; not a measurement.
{"formula": "GaAlAs2", "space_group": "P-4m2", "property": "point defect", "of": {"defect": "interstitial Al"}, "method": {"name": "r²SCAN supercell at one k-point, searched from several starting structures in PBEsol, corrected for its size, and set against HSE06's band edges, with the energies of the states that are stable or nearly so from a larger supercell of 96 atoms", "program": "VASP 6.6.1, with our DFT code for the band edges and the permittivity, and pydefect 0.10.1 for the correction", "known_error": "This sort of defect wasn't checked systematically, but donors' levels deeper than 0.1 eV were 0.4 eV from measured ones on average, and anion vacancies' 0.6 eV; formation energies were 0.5 eV off for Schottky and Frenkel pairs, nearly all in halides, and a like calculation of neutral oxygen vacancies was 0.8 eV off; those tests had no larger supercell."}, "notes": ["Charges from +3 to +1 were calculated, in a supercell of 48 atoms whose images lie 10.6 Å apart. There, at one mean-value k-point, away from Γ, VASP relaxed 22 defect structures with PBEsol, and then, with r²SCAN, the best at each charge that the defect held. A relaxation stops, often at its first step in the second functional, once it is predicted to gain under 4 meV more in the first or 8 meV in the second, and that gain is counted. One that runs out of steps may have up to 50 meV left. The size correction (after Kumagai and Oba) uses a static permittivity of 11.7 to 11.8 by axis.", "The remaining notes are on the crystal's structure and ground state.", "The gap in r²SCAN is typically 20 to 30% too narrow, by our tests."], "caution": "Some of these results are doubtful; see the notes after them.", "values": {"host_band_gap_eV": 1.84, "stable_charges": [3, 1], "further_charges_may_be_stable": true, "transition_levels": [{"charges": "+3/+1", "above_valence_band_eV": 0.29, "below_conduction_band_eV": 1.56}], "formation_energy_with_fermi_level_at_valence_band_top_eV": {"+3": 1.01, "+2": 1.56, "+1": 1.58}, "formation_energy_with_fermi_level_in_mid_gap_eV": 2.5, "growth_for_these_energies": {"favours_the_defect": "most", "chemical_potentials_from_elements_at_0_K_eV": {"Al": -0.34}, "in_equilibrium_with": ["elemental Ga", "solid AlAs from the Materials Project"]}, "opposite_growth": {"chemical_potentials_from_elements_at_0_K_eV": {"Al": -1.25}, "in_equilibrium_with": ["elemental As", "solid GaAs from the Materials Project"], "adds_to_formation_energy_eV": 0.91}, "capture_of_a_carrier": {"charge_before": 3, "captures": "electron", "zero_phonon_line_eV": 1.29, "relaxation_energy_eV": 0.08, "mean_phonon_energy_meV": null, "huang_rhys_factor": null, "classical_barrier_to_nonradiative_capture_eV": null, "emission_peak_if_radiative_eV": 1.21, "emission_width_at_300_K_eV": 0.15}}, "structure": {"cell": {"a": 4.013, "c": 5.668}, "sites": [["Ga", "1a", 0, 0, 0], ["Al", "1c", 0.5, 0.5, 0.5], ["As", "2g", 0, 0.5, 0.2507]], "relaxed_in": "r²SCAN", "starting_structure": "an ordered model of a disordered alloy, made by putting other elements into a structure from the Materials Project or the Crystallography Open Database and relaxing it with the learned potential PET-OMat"}, "ground_state": {"method": "r²SCAN", "program": "our DFT code", "energy_above_hull_meV_per_atom": 4, "magnetic_order": "none"}, "notes_on_the_results": {"notes": ["Aligned by the mean electrostatic potential, HSE06's valence-band top lies 0.20 eV below r²SCAN's, and its conduction-band bottom 0.19 eV above r²SCAN's, whose gap is 1.45 eV with the supercell's settings. Unless it is said below, a deep level stays put while those edges move, so its depth changes by that edge's shift.", "With r²SCAN, VASP also relaxed the states that are stable or nearly so in a larger supercell, of 96 atoms whose images lie 13.9 Å apart, and corrected them likewise. That changed their energies by −0.03 eV at +3, −0.06 eV at +2 and −0.01 eV at +1. The results include those changes, while the structures, the relaxation that follows a capture and any other state's energy are the first cell's. Counting from the valence-band top, the first cell alone gave (+3/+1) at 0.27 eV; (+1/0) shallow, about 0.017 eV from the conduction-band bottom by a hydrogen-like model. Not all of that is settled.", "The level (+3/+1) takes more than one electron at once (negative U), and there the charge +2 lies 0.27 eV higher.", "At a charge of +3, it has 4 As at 2.45 to 2.48 Å, 2 Ga at 2.95 to 2.98 Å and 4 Al at 2.96 Å. At a charge of +1, it has 4 As at 2.42 to 2.55 Å and 1 Ga at 2.60 Å, and one Ga atom has moved 2.5 Å away from it.", "These energies put the crystal 4 meV per atom above its competing phases of other formulas, which is within the functional's error, so it is taken as level with them, which narrows the chemical potentials' range or fixes them. From its element at 0 K, whatever else that would form, it costs 0.35 eV less.", "At a charge of +3 the defect can capture an electron from the conduction-band bottom, which frees 1.29 eV. The atoms then move, and give 0.08 eV to phonons, so the emission peaks at 1.21 eV. They relax too little within the cell for the phonons' energy to be told from noise, but by a classical estimate the band is 0.15 eV wide at half its height at 300 K. As it came, that energy is 28 meV, for a Huang–Rhys factor of 2.7, which is only for information. The two states' parabolas cross 4.8 eV up, which is the classical barrier to capture without light. Any error in HSE06's gap passes into these energies. This capture is at the level (+3/+2), 0.55 eV above the valence-band top and 1.29 eV below the conduction-band bottom. That isn't among the levels above, since the state at a charge of +2 misses being stable by 0.27 eV where it comes nearest. In that state, with one unpaired electron and 38% of the atoms' spin on one Al and one Ga, it has 4 As at 2.51 Å, 4 Al at 2.93 Å and 2 Ga at 2.94 to 2.97 Å. With so little relaxation the barrier can't be told from noise either. In our tests in GaN, this method's emission peaks were 0.15 to 0.9 eV too low.", "No run was made at a negative charge, since the search stops where PBEsol shows no level of the defect's own for more electrons, so such a state isn't ruled out. That near the valence-band top, and at so high a charge, (+3/+1) may not lie in the gap at all, given the error of the correction for the cell's size. At charges of +3 and +1, seven of the structures began with this Al exchanged with a nearby Ga. Low-lying results were relaxed at neighbouring charges too. The promising ones were relaxed with r²SCAN too, and were to count only where they lay over 0.05 eV below the best other structure. In VASP's runs with r²SCAN, in the first supercell, those led to a lower structure than the rest of the search did, by 0.90 eV at +1. At +1 this Al has taken the place of one Ga, and lies 0.12 Å from that site. So the defect is there really Al on Ga's site, with an interstitial Ga 2.60 Å away. At +1 that Ga has 3 Al at 2.62 Å, 1 Ga at 2.61 Å and 6 As at 2.81 to 2.94 Å. No barrier between the forms was calculated, so a higher one may persist, with other levels. With a shallow or a trapped carrier, the defect keeps the form that it has at the charge which binds that carrier. Not every stable charge has that form, and a level between two forms holds only in equilibrium, since the atoms have to change places. Once this Al has the site of one Ga, and that atom lies about 4.4 Å away or more, the two are taken as separate defects, and aren't counted here. Those may together cost less.", "No charge more negative than +1 was calculated. The defect may rearrange again to take more carriers, so which of those are stable isn't known.", "These numbers aren't settled, and are only for information. With the Fermi level at the valence-band top, the formation energy came out at 3.41 eV at a charge of 0. Counted from the valence-band top, the runs put the level (+1/0) at 1.83 eV.", "The size correction reaches 1.8 eV in the first supercell, so the energy at a charge of +3 is less sure. Each charge's spin was chosen in PBEsol, at a k-point that splits degenerate levels, so a higher one may be the true one. Only its likeliest places were calculated, so a lower one may have been missed. Only the nearest neighbours are listed, so longer bonds may be left out.", "Another form of this crystal is 1 meV per atom lower, so this one may be unstable to a distortion that this supercell can't hold."]}, "run_times": {"this_property": ["Our DFT code, r²SCAN single point (4 atoms, 96 k-points): 5 s on 4 vCPUs (AMD EPYC).", "Our DFT code, HSE06 single point with band energies (4 atoms, 245 k-points, bands at 2 k-points): 21 s on 16 vCPUs (AMD EPYC).", "Our DFT code, r²SCAN single point with band energies (4 atoms, 245 k-points, bands at 4 k-points): 5 s on 4 vCPUs (AMD EPYC).", "Our DFT code, r²SCAN DFPT Γ-point phonons, permittivity and Born charges with their ground state (4 atoms, 150 k-points, 968-point k-mesh for the density and further k-points of its own for the field's response): 52 s on 4 vCPUs (AMD EPYC).", "pydefect, finite-size charge corrections, 32 runs: 1 to 4 s each on 4 vCPUs, summing to 81 s.", "Its runs, timed or not, include those on the perfect crystal, and any on an element, but not those behind its hull of competing phases."]}}